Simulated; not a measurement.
{"formula": "LiY(CN2)2", "space_group": "Pbcn", "property": "phonon spectrum", "method": {"name": "harmonic phonons by finite displacements in r²SCAN", "program": "Our DFT code for the forces and phonopy 4.13 for the dynamical matrices, with our own scripts for the force constants, their interpolation and the sums", "known_error": "In our tests of r²SCAN, 11 of 136 crystals with a measured structure had an imaginary mode, and in 7 crystals whose lowest mode was at 20i to 73i cm⁻¹, VASP's lay within 9 cm⁻¹ of it. Those tests had phonopy's usual interpolation, and not this one, which hasn't been tested against measurement. It's least sure for the softest sound waves, which it can make too stiff or too soft, above all in layers, chains or molecules."}, "notes": ["The LO–TO splitting is from Born charges and ε∞ found by perturbation theory in our DFT code with r²SCAN.", "The zone's boundary is listed only where a wave doubles the cell.", "A negative frequency is an imaginary one.", "Wavevectors q are in the reciprocal axes of the conventional cell.", "The remaining notes are on the crystal's structure and ground state.", "The gap in r²SCAN is typically 20 to 30% too narrow, by our tests."], "caution": "Some of these results are doubtful; see the notes after them.", "values": {"has_imaginary_modes": null, "highest_frequency_cm-1": 2253, "optical_frequencies_at_gamma_cm-1": [-25, 29, 30, 72, 86, 91, 104, 107, 109, 118, 123, 126, 126, 130, 135, 138, 141, 142, 152, 157, 167, 169, 179, 192, 200, 202, 212, 217, 225, 229, 231, 237, 240, 262, 263, 272, 272, 278, 281, 294, 297, 305, 309, 310, 315, 321, 323, 324, 326, 327, 328, 334, 341, 350, 353, 359, 375, 381, 397, 417, 418, 649, 649, 650, 651, 657, 661, 661, 661, 665, 666, 674, 676, 678, 680, 684, 688, 1332, 1332, 1332, 1333, 1333, 1335, 1336, 1342, 2046, 2057, 2061, 2066, 2069, 2076, 2087, 2253], "frequencies_at_zone_boundary_cm-1": {"q = (1/2, 0, 0)": [19, 19, 20, 20, 71, 71, 90, 90, 104, 104, 108, 108, 119, 119, 121, 121, 133, 133, 138, 138, 143, 143, 156, 156, 178, 178, 202, 202, 210, 210, 222, 222, 230, 230, 250, 250, 257, 257, 263, 263, 292, 292, 299, 299, 305, 305, 312, 312, 316, 316, 322, 322, 326, 326, 338, 338, 362, 362, 368, 368, 418, 418, 439, 439, 649, 649, 650, 650, 661, 661, 661, 661, 666, 666, 677, 677, 678, 678, 686, 686, 1332, 1332, 1333, 1333, 1334, 1334, 1339, 1339, 2058, 2058, 2064, 2064, 2067, 2067, 2252, 2252], "q = (0, 1/2, 0)": [30, 30, 49, 49, 69, 69, 94, 94, 97, 97, 101, 101, 115, 115, 127, 127, 128, 128, 133, 133, 156, 156, 167, 167, 182, 182, 207, 207, 218, 218, 228, 228, 244, 244, 250, 250, 252, 252, 279, 279, 289, 289, 299, 299, 305, 305, 313, 313, 315, 315, 326, 326, 332, 332, 337, 337, 341, 341, 357, 357, 408, 408, 423, 423, 652, 652, 654, 654, 661, 661, 668, 668, 669, 669, 673, 673, 678, 678, 687, 687, 1332, 1332, 1332, 1332, 1333, 1333, 1339, 1339, 2052, 2052, 2055, 2055, 2072, 2072, 2179, 2179], "q = (0, 1/2, 1/2)": [41, 41, 41, 41, 79, 79, 79, 79, 114, 114, 114, 114, 127, 127, 127, 127, 142, 142, 142, 142, 160, 160, 160, 160, 185, 185, 185, 185, 218, 218, 218, 218, 232, 232, 232, 232, 270, 270, 270, 270, 286, 286, 286, 286, 310, 310, 310, 310, 321, 321, 321, 321, 341, 341, 341, 341, 358, 358, 358, 358, 411, 411, 411, 411, 656, 656, 656, 656, 657, 657, 657, 657, 674, 674, 674, 674, 683, 683, 683, 683, 1332, 1332, 1332, 1332, 1336, 1336, 1336, 1336, 2059, 2059, 2059, 2059, 2116, 2116, 2116, 2116], "q = (0, 0, 1/2)": [44, 44, 49, 49, 81, 81, 87, 87, 96, 96, 102, 102, 115, 115, 117, 117, 136, 136, 142, 142, 160, 160, 162, 162, 179, 179, 186, 186, 208, 208, 218, 218, 222, 222, 244, 244, 266, 266, 270, 270, 278, 278, 284, 284, 309, 309, 309, 309, 325, 325, 325, 325, 339, 339, 348, 348, 368, 368, 372, 372, 391, 391, 427, 427, 652, 652, 653, 653, 657, 657, 658, 658, 671, 671, 679, 679, 684, 684, 685, 685, 1332, 1332, 1333, 1333, 1335, 1335, 1338, 1338, 2060, 2060, 2066, 2066, 2068, 2068, 2158, 2158], "q = (1/2, 1/2, 0)": [49, 49, 66, 66, 66, 66, 102, 102, 109, 109, 113, 113, 114, 114, 125, 125, 125, 125, 133, 133, 145, 145, 156, 156, 193, 193, 203, 203, 210, 210, 221, 221, 250, 250, 257, 257, 262, 262, 280, 280, 289, 289, 293, 293, 299, 299, 301, 301, 319, 319, 323, 323, 330, 330, 344, 344, 348, 348, 358, 358, 414, 414, 414, 414, 653, 653, 654, 654, 661, 661, 668, 668, 669, 669, 672, 672, 678, 678, 684, 684, 1332, 1332, 1333, 1333, 1335, 1335, 1338, 1338, 2045, 2045, 2059, 2059, 2128, 2128, 2162, 2162], "q = (1/2, 1/2, 1/2)": [54, 54, 54, 54, 85, 85, 85, 85, 109, 109, 109, 109, 126, 126, 126, 126, 142, 142, 142, 142, 165, 165, 165, 165, 176, 176, 176, 176, 210, 210, 210, 210, 247, 247, 247, 247, 271, 271, 271, 271, 295, 295, 295, 295, 301, 301, 301, 301, 324, 324, 324, 324, 338, 338, 338, 338, 360, 360, 360, 360, 404, 404, 404, 404, 656, 656, 656, 656, 657, 657, 657, 657, 674, 674, 674, 674, 683, 683, 683, 683, 1333, 1333, 1333, 1333, 1336, 1336, 1336, 1336, 2075, 2075, 2075, 2075, 2107, 2107, 2107, 2107], "q = (1/2, 0, 1/2)": [62, 62, 62, 62, 86, 86, 86, 86, 103, 103, 103, 103, 110, 110, 110, 110, 132, 132, 132, 132, 156, 156, 156, 156, 194, 194, 194, 194, 213, 213, 213, 213, 236, 236, 236, 236, 259, 259, 259, 259, 294, 294, 294, 294, 312, 312, 312, 312, 323, 323, 323, 323, 340, 340, 340, 340, 369, 369, 369, 369, 406, 406, 406, 406, 652, 652, 652, 652, 657, 657, 657, 657, 674, 674, 674, 674, 684, 684, 684, 684, 1333, 1333, 1333, 1333, 1336, 1336, 1336, 1336, 2061, 2061, 2061, 2061, 2127, 2127, 2127, 2127]}, "dispersion_cm-1": {"(ζ, 0, 0)": {"ζ = 0": [-25, 0, 0, 0, 29, 30, 72, 91, 97, 104, 107, 109, 118, 123, 126, 126, 130, "…", 2066, 2069, 2076, 2251, 2253], "ζ = 1/4*": [10, 11, 26, 27, 33, 72, 78, 92, 93, 104, 104, 110, 115, 116, 128, 130, "…", 2065, 2066, 2073, 2251, 2253], "ζ = 1/2": [19, 19, 20, 20, 71, 71, 90, 90, 104, 104, 108, 108, 119, 119, 121, 121, 133, 133, 138, 138, 143, 143, 156, 156, 178, 178, 201, 201, 210, 210, "…", 1339, 1339, 2058, 2058, 2064, 2064, 2067, 2067, 2252, 2252]}, "(0, ζ, 0)": {"ζ = 0": [-25, 0, 0, 0, 29, 30, 72, 86, 91, 104, 107, 109, 118, 123, 126, 126, 130, "…", 2066, 2076, 2080, 2087, 2253], "ζ = 1/4*": [16, 17, 37, 40, 44, 58, 78, 85, 94, 100, 103, 112, 116, 117, 123, "…", 2061, 2061, 2082, 2121, 2232], "ζ = 1/2": [30, 30, 49, 49, 69, 69, 94, 94, 97, 97, 101, 101, 115, 115, 127, 127, 128, 128, 133, 133, 156, 156, 167, 167, 182, 182, 207, 207, 218, 218, "…", 1339, 1339, 2052, 2052, 2055, 2055, 2072, 2072, 2179, 2179]}, "(0, 0, ζ)": {"ζ = 0": [0, 0, 0, 29, 30, 31, 72, 86, 91, 104, 107, 109, 123, 126, 126, 130, 130, "…", 2066, 2069, 2076, 2087, 2253], "ζ = 1/4*": [19, 29, 42, 50, 65, 70, 77, 85, 94, 102, 104, 105, 116, 116, 120, "…", 2068, 2071, 2081, 2096, 2224], "ζ = 1/2": [44, 44, 49, 49, 81, 81, 87, 87, 96, 96, 102, 102, 115, 115, 117, 117, 136, 136, 142, 142, 160, 160, 162, 162, 179, 179, 186, 186, 208, 208, "…", 1338, 1338, 2060, 2060, 2066, 2066, 2068, 2068, 2158, 2158]}}, "density_of_states": {"bin_width_cm-1": 200, "percent_of_modes": [29, 34, 4, 17, 0, 0, 8, 0, 0, 0, 8, 0], "percent_imaginary": "<0.1"}, "mean_frequency_cm-1": null, "zero_point_energy_meV_per_atom": null, "vibrational_entropy_J_per_K_mol_atoms": null, "isochoric_heat_capacity_J_per_K_mol_atoms": null}, "structure": {"cell": {"a": 9.826, "b": 7.037, "c": 6.069}, "sites": [["Li", "4c", 0, 0.0999, 0.25], ["Y", "4c", 0, 0.6398, 0.25], ["C", "8d", 0.2465, 0.1105, 0.5788], ["N", "8d", 0.1281, 0.3967, 0.0726], ["N", "8d", 0.1229, 0.1169, 0.5846]], "relaxed_in": "r²SCAN", "starting_structure": "a calculated one from the Materials Project"}, "ground_state": {"method": "r²SCAN", "program": "our DFT code", "energy_above_hull_meV_per_atom": 15, "magnetic_order": "none"}, "notes_on_the_results": {"notes": ["The force constants are from frozen waves at 8 distinct wavevectors, on a superlattice that is at least 12 Å across. One more wave was calculated, where the interpolation was imaginary.", "For the interpolation, each force constant, apart from the dipoles' part, which is summed by Ewald's method, is shared among its pair's periodic images, with weights that fall as the seventh power of their distance, and the shares are then adjusted to meet Born and Huang's conditions of rotational invariance and zero stress. That leaves the modes at the superlattice's own wavevectors as they were calculated.", "Calculated apart, the lowest mode is 15i cm⁻¹ at q = (0, 1/8, 0), where the interpolation gives 14i.", "It isn't settled whether any mode is imaginary. The lowest calculated mode is 25i cm⁻¹ at Γ. That mode's stiffness is within the calculation's noise of zero. It has 56% of its kinetic energy on N, 21% on C and 15% on Li. Li moves furthest.", "The optical frequencies at Γ are without the shift of the longitudinal modes, which takes none above the highest.", "The sums over the modes don't count as values, since they need every mode to be real, which is in doubt. With every imaginary mode taken as a real one of the same size, the sums over the zone give a mean frequency of 546 cm⁻¹, a zero-point energy of 101.6 meV per atom, and at 298 K an entropy of 19.6 and a heat capacity of 16.9 J/(K·mol of atoms). The lowest gap in the spectrum runs from 381 to 390 cm⁻¹.", "The dispersion's lines are in the reciprocal axes of the conventional cell, and run from Γ up to the wave that doubles the primitive cell. A point with * is interpolated, which is least sure for the lowest branches, and can make a real mode imaginary, or an imaginary one real. At ζ = 0 the longitudinal modes have their shift for that direction. Here the interpolation may well make the lowest modes too soft. Only the lowest and the highest modes are listed, and … stands for the rest.", "The remaining notes are on the crystal's structure and ground state.", "An estimate puts this formula's other structure higher. It rests on a stored DFT result in our DFT code's r²SCAN+rVV10, shifted by a fit to the scale of our DFT code's r²SCAN. Only the shift depends on a structure that a learned potential relaxed."]}, "run_times": {"this_property": ["Our DFT code, r²SCAN single point, 2 runs (32 atoms): 25 s (32 k-points) and 38 s (64 k-points) on 4 vCPUs (AMD EPYC).", "Our DFT code, r²SCAN single point, 125 runs: from 9 s (32 atoms, 32 k-points) to 2.6 min (256 atoms, 8 k-points) on 16 vCPUs, summing to 63 min.", "Our DFT code, r²SCAN DFPT permittivity and Born charges with their ground state (32 atoms, 24 k-points, further k-points of its own for the field's response): 15 s on 16 vCPUs (AMD EPYC).", "phonopy, phonon spectrum and thermal properties from given force constants (32 atoms): 7 s on 4 vCPUs (AMD EPYC).", "phonopy, phonon spectrum and thermal properties from given force constants (32 atoms): 99 s on 1 vCPU (Intel Xeon).", "phonopy, phonon density of states from given force constants (32 atoms): 15 s on 1 vCPU (Intel Xeon).", "phonopy, phonon dispersion from given force constants (32 atoms): 2 s on 1 vCPU (Intel Xeon).", "Together these used 17 vCPU-hours."]}}